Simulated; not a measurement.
{"formula": "La6RhGe2", "space_group": "P-62m", "property": "plasma frequency and Fermi velocity", "method": {"name": "r²SCAN", "program": "The DFT code and BoltzTraP2 26.3.1", "known_error": "In our tests on 28 metals, its plasma frequencies missed the measured ones by 13% in the median and were mostly too high, most of all in the magnets Fe and FeSn, at 1.7 and 2.6 times the measured."}, "notes": ["BoltzTraP2 interpolated the bands from 450 irreducible k-points. The sums over the Fermi surface are at 300 K, without spin–orbit coupling. The plasma frequency is Drude's, unscreened. All electrons are taken to have one mean free path λ, which isn't calculated. Correlations that make electrons heavier are left out.", "These are the figures of the magnetic order that is given, and can change much with that order."], "caution": "The crystal's structure or ground state is in some doubt; see the notes after the results.", "structure": {"cell": {"a": 8.144, "c": 4.499}, "sites": [["La", "3f", 0.4351, 0, 0], ["La", "3g", 0.7608, 0, 0.5], ["Rh", "1a", 0, 0, 0], ["Ge", "2d", "1/3", "2/3", 0.5]], "relaxed_in": "r²SCAN", "starting_structure": "a calculated one from the Alexandria database"}, "values": {"plasma_frequency_eV": 2.22, "rms_fermi_velocity_1e5_m_per_s": 2.17, "resistivity_times_mean_free_path_1e-16_ohm_m2": 23.9, "lowest_plasma_frequency_eV": 2.2, "highest_plasma_frequency_eV": 2.27, "resistivity_times_mean_free_path_along_best_axis_1e-16_ohm_m2": 23.3, "resistivity_times_mean_free_path_along_worst_axis_1e-16_ohm_m2": 24.2, "spin_polarisation_of_current_percent": 18}, "ground_state": {"method": "r²SCAN", "program": "dft", "energy_above_hull_meV_per_atom": 55, "magnetic_order": "ferromagnetic", "kind_of_order_is_decided_in_this_method": false}, "notes_on_the_results": {"notes": ["The plasma frequency is 2.20 eV in the ab plane and 2.27 along c, with a root mean square of 2.22.", "The resistivity times λ is 24.2 × 10⁻¹⁶ Ω m² in the ab plane and 23.3 along c, with a harmonic mean of 23.9.", "The mean plasma frequency is 1.71 eV for the majority spin and 1.43 eV for the minority spin, which add in squares. In these sums the two spins have 0.74 and 0.41 states per eV and atom, with root-mean-square velocities of 2.08 and 2.33 × 10⁵ m/s. With one relaxation time, the current's spin polarisation is 18%, in favour of the majority spin.", "The remaining notes are on the crystal's structure and ground state.", "The magnetic order is undecided, since the lowest states are too close to rank with confidence. DFT often gives a metal weak moments that the real one lacks, so this one's may not be real."]}, "run_times": {"this_property": ["r²SCAN single point with band energies, 7 runs (9 atoms, 396 k-points, spin-polarised): from 42 s (bands at 42 k-points) to 82 s (bands at 320 k-points) on 16 vCPUs (AMD EPYC), summing to 7.1 min.", "BoltzTraP2, band interpolation and Boltzmann transport, 4 runs (9 atoms, 14 bands): from 5 s (42 irreducible k-points) to 9 s (450 irreducible k-points) on 4 vCPUs (AMD EPYC), summing to 27 s.", "Together these used 1.9 vCPU-hours."]}}